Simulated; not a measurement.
{"formula": "Cs2NaBiF6", "space_group": "Fm-3m", "property": "band gap", "method": {"name": "HSE06, without phonons or spin–orbit coupling, but for the values that name the coupling", "program": "dft", "known_error": "In our tests on 56 compounds of Tl, Pb or Bi, HSE06 without spin–orbit coupling missed the measured gap by 0.5 eV on average, and was usually too wide."}, "notes": ["The change that spin–orbit coupling makes to the gap is from HSE06 made self-consistent with it.", "In our tests on 16 gaps under 4 eV, HSE06 with the coupling was 0.2 eV narrower than measured on average, and it can be 1 eV narrower in an ionic crystal."], "structure": {"cell": {"a": 9.154}, "sites": [["Cs", "8c", 0.25, 0.25, 0.25], ["Na", "4a", 0, 0, 0], ["Bi", "4b", 0.5, 0.5, 0.5], ["F", "24e", 0.2524, 0, 0]], "relaxed_in": "r²SCAN", "starting_structure": "a measured one from the Crystallography Open Database"}, "values": {"band_gap_eV": 6.46, "gap_type": "indirect", "valence_top_at": "W", "conduction_bottom_at": "Γ", "least_direct_gap_eV": 6.68, "least_direct_gap_at": "L", "band_gap_with_spin_orbit_eV": 5.21, "least_direct_gap_with_spin_orbit_eV": 5.58}, "ground_state": {"method": "r²SCAN", "program": "dft", "energy_above_hull_meV_per_atom": 0, "band_gap_eV": 5.56, "band_gap_with_spin_orbit_eV": 4.33, "magnetic_order": "none"}, "run_times": {"this_property": ["HSE06 single point with band energies, 2 runs (10 atoms, 3×3×3 k-mesh): 11 s (bands at 4 k-points) and 12 s (bands at 2 k-points) on 16 vCPUs (AMD EPYC).", "HSE06+SOC single point with band energies (10 atoms, 3×3×3 k-mesh, bands at 2 k-points): 61 s on 16 vCPUs (AMD EPYC).", "Together these used 22 vCPU-minutes."]}}